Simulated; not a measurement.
{"formula": "Sn2OF2", "space_group": "P4_2/nmc", "property": "Bader charges", "method": {"name": "r²SCAN, with Bader's analysis of the density", "program": "our DFT code", "known_error": "In our tests on over 100 crystals, our DFT code's and VASP's mean charges of an element differed by 0.01 e in the median, and by about 0.3 e at most, in perchlorates, where our DFT code's match a calculation with all the electrons."}, "notes": ["A Bader charge is not an oxidation state: in a salt it's usually smaller, and in an alloy it also counts how the atoms share the space.", "Our own script averages the atoms' charges, and gives any maximum of the density on a bond between two like atoms of a non-metal or metalloid to those atoms.", "The values leave out spin–orbit coupling.", "The remaining notes are on the crystal's structure and ground state.", "The gap in r²SCAN is typically 20 to 30% too narrow, by our tests."], "caution": "The crystal's structure or ground state is in some doubt; see the notes after the results.", "values": {"mean_charges_e": {"Sn": 1.5, "O": -1.32, "F": -0.84}, "mean_basin_volumes_Å3": {"Sn": 21.4, "O": 14.2, "F": 14.7}}, "structure": {"origin_choice": 2, "cell": {"a": 7.864, "c": 5.582}, "sites": [["Sn", "8g", 0.25, 0.0216, 0.0553], ["O", "4d", 0.25, 0.25, 0.3579], ["F", "8f", 0.5527, 0.4473, 0.25]], "relaxed_in": "r²SCAN", "starting_structure": "a calculated one from the Open Quantum Materials Database"}, "ground_state": {"method": "r²SCAN", "program": "our DFT code", "energy_above_hull_meV_per_atom": 86, "magnetic_order": "none"}, "notes_on_the_results": {"notes": ["The remaining notes are on the crystal's structure and ground state.", "Another structure of this formula, a measured one (COD 2106752) in space group C2/m, lies 78 meV per atom below the crystal."]}, "run_times": {"this_property": ["Our DFT code, r²SCAN single point with Bader charges (20 atoms, 175 k-points): 26 s on 4 vCPUs (AMD EPYC)."]}}